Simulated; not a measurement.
{"formula": "Sc2PdPt2Zn", "space_group": "Ibam", "property": "plasma frequency and Fermi velocity", "method": {"name": "r²SCAN", "program": "The DFT code and BoltzTraP2 26.3.1", "known_error": "In our tests on 28 metals, its plasma frequencies missed the measured ones by 13% in the median and were mostly too high, most of all in the magnets Fe and FeSn, at 1.7 and 2.6 times the measured."}, "notes": ["BoltzTraP2 interpolated the bands from 484 irreducible k-points. The sums over the Fermi surface are at 300 K, without spin–orbit coupling. The plasma frequency is Drude's, unscreened. All electrons are taken to have one mean free path λ, which isn't calculated. Correlations that make electrons heavier are left out."], "structure": {"cell": {"a": 5.387, "b": 14.137, "c": 5.47}, "sites": [["Sc", "8j", 0.2167, 0.1746, 0], ["Pd", "4a", 0, 0, 0.25], ["Pt", "8j", 0.2148, 0.3648, 0], ["Zn", "4b", 0.5, 0, 0.25]], "relaxed_in": "r²SCAN", "starting_structure": "a calculated one from the Alexandria database"}, "values": {"plasma_frequency_eV": 3.06, "rms_fermi_velocity_1e5_m_per_s": 3.62, "resistivity_times_mean_free_path_1e-16_ohm_m2": 20.5, "lowest_plasma_frequency_eV": 2.39, "highest_plasma_frequency_eV": 3.53, "resistivity_times_mean_free_path_along_best_axis_1e-16_ohm_m2": 15.7, "resistivity_times_mean_free_path_along_worst_axis_1e-16_ohm_m2": 30.1}, "ground_state": {"method": "r²SCAN", "program": "dft", "energy_above_hull_meV_per_atom": 82, "magnetic_order": "none"}, "notes_on_the_results": {"notes": ["The plasma frequency is 3.53 eV along c, 3.16 along a and 2.39 along b, with a root mean square of 3.06. On their own k-mesh, these sums have 0.48 states per eV and atom at the Fermi level.", "The resistivity times λ is 15.7 × 10⁻¹⁶ Ω m² along c, 20.1 along a and 30.1 along b, with a harmonic mean of 20.5."]}, "run_times": {"this_property": ["r²SCAN single point with band energies, 5 runs (12 atoms, 200 k-points): from 8 s (bands at 77 k-points) to 23 s (bands at 166 k-points) on 16 vCPUs, summing to 76 s.", "BoltzTraP2, band interpolation and Boltzmann transport, 3 runs (12 atoms, 7 bands): from 3 s (77 irreducible k-points) to 4 s (484 irreducible k-points) on 4 vCPUs (AMD EPYC), summing to 10 s.", "Together these used 21 vCPU-minutes."]}}